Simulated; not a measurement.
{"formula": "Ba2GaAl7", "space_group": "P-4m2", "property": "electric field gradients and quadrupole couplings", "method": {"name": "r²SCAN", "program": "dft", "known_error": "In our tests on 74 crystals, 83 quadrupole couplings of various elements lay typically 10% from the measured ones, and within 25% four times in five, though small ones can be far off."}, "notes": ["The gradients are for atoms at rest. Vzz is the tensor's principal value of largest size. A coupling is the size of eQVzz/h, for the isotope's tabulated quadrupole moment Q (Stone, IAEA, INDC(NDS)-0833, 2021). A site's number counts its element's sites in the structure's order."], "caution": "Some of these results are doubtful; see the notes after them.", "values": {"sites": {"Ba": {"Vzz_1e21_V_per_m2": 2.84, "asymmetry": 0.29, "isotope": "137Ba", "quadrupole_coupling_size_MHz": 16.2, "highest_NQR_line_MHz": 8.22}, "Ga": {"Vzz_1e21_V_per_m2": -6.55, "asymmetry": 0.0, "isotope": "69Ga", "quadrupole_coupling_size_MHz": 27.1, "highest_NQR_line_MHz": 13.5}, "Al1": {"Vzz_1e21_V_per_m2": -2.39, "asymmetry": 0.0, "Vzz_axis": "along c", "isotope": "27Al", "quadrupole_coupling_size_MHz": 8.48, "highest_NQR_line_MHz": 2.55}, "Al2": {"Vzz_1e21_V_per_m2": -2.18, "asymmetry": 0.0, "Vzz_axis": "along c", "isotope": "27Al", "quadrupole_coupling_size_MHz": 7.74, "highest_NQR_line_MHz": 2.32}, "Al3": {"Vzz_1e21_V_per_m2": -2.14, "asymmetry": 0.0, "Vzz_axis": "along c", "isotope": "27Al", "quadrupole_coupling_size_MHz": 7.6, "highest_NQR_line_MHz": 2.28}, "Al4": {"Vzz_1e21_V_per_m2": -0.46, "asymmetry": 0.11, "Vzz_axis": "along c (towards a neighbouring Al)", "isotope": "27Al", "quadrupole_coupling_size_MHz": 1.63, "highest_NQR_line_MHz": 0.488}, "Al5": {"Vzz_1e21_V_per_m2": 1.0, "asymmetry": 0.04, "Vzz_axis": "at right angles to c", "isotope": "27Al", "quadrupole_coupling_size_MHz": 3.54, "highest_NQR_line_MHz": 1.06}}}, "structure": {"cell": {"a": 4.574, "c": 11.247}, "sites": [["Ba", "2g", 0, 0.5, 0.2479], ["Ga", "1a", 0, 0, 0], ["Al", "1b", 0.5, 0.5, 0], ["Al", "1c", 0.5, 0.5, 0.5], ["Al", "1d", 0, 0, 0.5], ["Al", "2g", 0, 0.5, 0.6319], ["Al", "2g", 0, 0.5, 0.872]], "relaxed_in": "r²SCAN", "starting_structure": "a calculated one from the Alexandria database"}, "ground_state": {"method": "r²SCAN", "program": "dft", "energy_above_hull_meV_per_atom": 16, "magnetic_order": "none"}, "notes_on_the_results": {"notes": ["By Löwdin's projections, Al1's p orbital along the axis of Vzz holds 0.79 electrons, and the two across it 0.62 each on average; Al2's p orbital along the axis of Vzz holds 0.78 electrons, and the two across it 0.64 each on average; Al3's p orbital along the axis of Vzz holds 0.78 electrons, and the two across it 0.64 each on average. These counts move charge from anions to cations, so they compare only between sites with like neighbours, and to about 0.03 electron. In our tests an imbalance of under 0.2 electron followed the gradient poorly.", "At Ba and Ga, a coarser mesh of k-points may change the gradient by up to a quarter, or by 0.04 × 10²¹ V/m² where it is small."]}, "run_times": {"this_property": ["r²SCAN single point with electric field gradients (10 atoms, 1,620 k-points): 14 s on 16 vCPUs (AMD EPYC).", "r²SCAN single point with electric field gradients (10 atoms, 784 k-points): 24 s on 4 vCPUs (AMD EPYC).", "r²SCAN single point (10 atoms, 384 k-points): 18 s on 4 vCPUs (AMD EPYC).", "Together these used 6.5 vCPU-minutes."]}}